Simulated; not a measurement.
{"formula": "NbWPd", "space_group": "P4/nmm", "property": "electric field gradients and quadrupole couplings", "method": {"name": "r²SCAN", "program": "our DFT code", "known_error": "In our tests on 74 crystals, 83 quadrupole couplings of various elements lay typically 10% from the measured ones, and within 25% four times in five, though small ones can be far off."}, "notes": ["The gradients are for atoms at rest. Vzz is the tensor's principal value of largest size. A coupling is the size of eQVzz/h, for the isotope's tabulated quadrupole moment Q (Stone, IAEA, INDC(NDS)-0833, 2021).", "Spin–orbit coupling is left out, which can move the gradients at and beside W. In our tests it moved some heavy elements' by next to nothing, and Bi's in Bi₂Se₃ by over half.", "The gradient at Pd is what is left of large parts that cancel. In our repeats of gradients over 0.3 × 10²¹ V/m² that passed our other checks, our DFT code's and VASP's sizes differed by over a quarter at 3 of 36 sites of Pd and 12 of 55 of Pt.", "We haven't compared a gradient at W with measurement, so the known error doesn't cover it."], "caution": "Some of these results are doubtful; see the notes after them.", "structure": {"origin_choice": 2, "cell": {"a": 3.238, "c": 9.298}, "sites": [["Nb", "2c", 0.25, 0.25, 0.2385], ["W", "2c", 0.25, 0.25, 0.5816], ["Pd", "2c", 0.25, 0.25, 0.9127]], "relaxed_in": "r²SCAN", "starting_structure": "a calculated one from the Alexandria database"}, "values": {"sites": {"Nb": {"Vzz_1e21_V_per_m2": 1.24, "asymmetry": 0.0, "Vzz_axis": "along c", "isotope": "93Nb", "quadrupole_coupling_size_MHz": 9.58, "highest_NQR_line_MHz": 1.6}, "W": {"Vzz_1e21_V_per_m2": -5.7, "asymmetry": 0.0}, "Pd": {"Vzz_1e21_V_per_m2": -7.56, "asymmetry": 0.0, "isotope": "105Pd", "quadrupole_coupling_size_MHz": 121, "highest_NQR_line_MHz": 36.2}}}, "ground_state": {"method": "r²SCAN", "program": "our DFT code", "energy_above_hull_meV_per_atom": 61, "magnetic_order": "none"}, "notes_on_the_results": {"notes": ["By Löwdin's projections, Nb's d orbitals hold 4.22 electrons, and dxy + dx²−y² − (dxz + dyz)/2 − dz² is −0.05, with z along the axis of Vzz. These counts move charge from anions to cations, so they compare only between sites with like neighbours, and to about 0.03 electron. A positive imbalance makes Vzz more positive, but uneven p orbitals, which aren't counted, often outweigh it.", "At W and Pd, a coarser mesh of k-points may change the gradient by up to a quarter, or by 0.04 × 10²¹ V/m² where it is small."]}, "run_times": {"this_property": ["Our DFT code, r²SCAN single point with electric field gradients (6 atoms, 3,888 k-points): 11 s on 16 vCPUs (Intel Xeon).", "Our DFT code, r²SCAN single point with electric field gradients (6 atoms, 1,960 k-points): 40 s on 4 vCPUs (Intel Xeon).", "Our DFT code, r²SCAN single point (6 atoms, 968 k-points): 17 s on 4 vCPUs (Intel Xeon).", "Together these used 6.7 vCPU-minutes."]}}